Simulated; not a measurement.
{"material": "amorphous SiO₂/largely crystalline HfO₂ with an oxide layer of 75% P and 25% Nb", "family": "dipole layers between amorphous silica and largely crystalline hafnia", "design": {"dopant": "Nb", "codopant": "P", "share": 75}, "added_cations_1e14_per_cm2": {"Nb": 1.81, "P": 5.44}, "method": "Learned potentials made this structure. NEP89 quenched the two films, and PET-MAD relaxed them, and then, with every mass set to 25 u, melted the middle of the stack at 5000 K, held it at 3200 K for 4.5 ps, cooled it to 1400 K in 9 ps and then to 100 K, and relaxed it. r²SCAN at 500 eV (PAW, Γ point, dipole correction) then relaxed it for up to 12 steps, towards 0.12 eV/Å. Atoms tagged 0 stayed where the potentials put them, and those tagged 2 moved as one body. The undoped stacks' and crystalline oxides' values were calculated beforehand in the DFT code, with the same PAW files. A threshold shift is the vacuum step of a blank, which is the same stack with a layer of HfO₂, less this stack's. Each film's order is measured by the strongest Bragg peak of its outermost 12 cations, which is 1 in a perfect crystal. With only that many atoms, even a glass has a sizeable peak by chance. They are mostly atoms that are held during the melt, so either film can be less ordered nearer the layer. A cell counts only if a chain of bonds to oxygen joins the silica to the hafnia. By our own rule, a bond is within 1.25 times the sum of two covalent radii, or 3.1 Å for Ag, Cd, Hg, Tl, Pb, Bi and Po. This test wasn't applied to the blank's cells, or to those of the check against measurements. In trials with P alone, no chain of bonds joined the silica to the hafnia in 3 of 16 cells. The shift of such a cell is that of two separate faces with the oxide between them, and not of a bonded gate stack.", "check_against_measurements": "This method missed its check: for six elements, differences between mean shifts were 0.32 V off, where 0.25 was allowed and predicting no change gives 0.44. That supports a large change's direction, and not its size. The other quantities are unchecked. No measured shift was compared for Nb. No measured shift was compared for P.", "limits": "There is no silicon channel, gate metal or fixed charge, and the layer was put at the interface by hand. The potentials have no explicit long-range electrostatics. PET-MAD's energies favour large dipoles more than r²SCAN's do, so it probably exaggerates differences between layers. The slab's free faces can set its gap. The melt's height is fixed by an assumed volume for each oxide, which the added thickness mostly repeats.", "zero_of_the_shifts": "The blank only adds HfO₂ to HfO₂, which should shift nothing, yet its vacuum step lies 0.26 ± 0.05 V from that of the stack with no layer, for an unknown cause. So the zero of these shifts is unsure by about that much, and those from the blank were mostly more negative than the measured ones.", "threshold_shift_of_all_cells_V": {"mean": -0.595, "standard_error": 0.086, "cells": 114, "mean_from_the_stack_with_no_layer": -0.318}, "r2SCAN": {"vacuum_step_hafnia_less_silica_eV": -2.222, "slab_gap_eV": 0.339, "highest_filled_state_shares": {"Si": 0.06, "O": 0.94, "Hf": 0.0, "P": 0.0, "Nb": 0.0}, "lowest_empty_state_shares": {"Si": 0.0, "O": 0.37, "Hf": 0.12, "P": 0.0, "Nb": 0.51}, "threshold_shift_V": 0.742, "largest_force_left_eV_per_angstrom": 0.211, "dopants": {"Nb": {"effective_coordination_number": 4.87, "oxygen_bond_angstrom": 1.947, "share_of_its_oxygens_on_Si": 0.0, "share_of_its_oxygens_on_Hf": 0.91}, "P": {"effective_coordination_number": 3.96, "oxygen_bond_angstrom": 1.537, "share_of_its_oxygens_on_Si": 0.21, "share_of_its_oxygens_on_Hf": 0.75}}, "strongest_Bragg_peak_of_the_outermost": {"Hf": 1.0, "Si": 0.63}, "fewest_bonds_to_cut_to_part_the_films": 5, "Si_O_Si_bridges": 44, "oxygens_on_one_Si": 8, "O_O_bonds": 0}, "structure_from_the_learned_potentials": {"cell_angstrom": [10.5, 10.5, 30.0], "elements": "Si O Si O O O O O O Si O O Si O O O Si O O O Si O O O Si O O O O O Si O Si Si Si Si Si Si O O O O O Si Si O O O Si O O Si O Si Si O O Si O Si O O O O Si O O O O O Si O O Hf O O O O O O O O Hf Hf O Hf O O Hf O O O O O O O O O Hf Hf Hf Hf Hf Hf Hf O Hf O O O O O Hf Hf Hf Hf O O O Hf O O O Hf O O O Hf O O O O O Hf Hf O O O O Hf O Hf O O O O P O O O P Nb P O P P O O Nb O O O O P O O O O O O O O", "tags": "0010100110000100011111110000010100001110001101101101011001100100011011102112212211121121212121122212121112211112112122112222112222121221121212211111111111111111111111111111", "positions_angstrom": [[4.132, 8.754, 5.802], [2.688, 8.373, 5.1], [8.973, 10.122, 12.313], [7.721, 10.191, 6.163], [9.356, 10.281, 13.884], [3.812, 10.216, 6.41], [1.936, 1.716, 5.92], [3.866, 2.965, 10.012], [5.528, 4.957, 13.319], [5.612, 3.394, 6.514], [0.353, 2.418, 8.01], [10.269, 0.332, 6.516], [8.254, 7.881, 8.337], [9.341, 2.956, 10.15], [8.756, 3.938, 7.772], [3.432, 5.638, 8.22], [9.342, 2.672, 8.604], [1.638, 1.52, 10.317], [1.995, 6.566, 12.02], [4.037, 0.324, 10.543], [3.249, 7.526, 11.602], [6.386, 2.435, 10.558], [8.133, 3.283, 12.359], [1.269, 6.109, 9.621], [0.407, 1.832, 6.472], [3.043, 1.366, 8.19], [9.001, 9.326, 8.32], [4.945, 4.82, 6.09], [0.233, 7.231, 5.421], [8.197, 8.733, 12.108], [9.237, 6.753, 5.86], [9.941, 7.057, 11.374], [8.638, 3.799, 6.145], [2.546, 6.866, 8.845], [3.883, 5.871, 6.665], [1.753, 7.31, 5.947], [0.699, 6.066, 11.139], [7.084, 2.069, 11.951], [5.605, 4.873, 10.522], [9.83, 2.774, 5.644], [2.514, 5.866, 5.77], [5.71, 3.415, 8.118], [0.037, 2.193, 12.353], [0.869, 1.022, 11.603], [7.04, 8.724, 5.944], [6.024, 1.707, 13.18], [10.36, 10.254, 11.445], [8.46, 1.379, 8.126], [5.379, 3.439, 9.746], [7.961, 0.741, 11.772], [4.424, 7.41, 6.69], [8.351, 7.333, 11.338], [5.634, 8.903, 5.14], [5.402, 0.731, 14.277], [9.631, 3.353, 11.681], [9.16, 6.843, 7.483], [8.917, 5.226, 5.432], [3.228, 1.446, 9.802], [7.89, 7.396, 9.797], [3.354, 1.25, 6.621], [6.888, 8.104, 7.466], [0.064, 4.67, 11.681], [7.098, 3.296, 5.848], [4.581, 2.198, 6.11], [8.854, 0.055, 7.276], [2.014, 0.611, 12.692], [4.706, 6.937, 11.888], [1.863, 7.658, 7.567], [4.281, 3.752, 15.692], [4.922, 6.238, 16.986], [5.792, 5.72, 11.9], [8.114, 7.74, 5.197], [9.186, 1.542, 24.846], [5.622, 5.322, 15.242], [0.13, 1.289, 20.258], [6.377, 1.539, 24.896], [9.187, 5.044, 24.843], [6.321, 8.417, 18.754], [1.447, 3.29, 23.084], [3.942, 8.54, 24.847], [3.157, 10.297, 19.187], [9.122, 1.544, 16.312], [2.212, 7.138, 20.317], [10.481, 10.288, 24.472], [7.993, 8.916, 21.18], [3.747, 4.689, 19.864], [3.937, 1.546, 24.842], [5.061, 10.327, 20.671], [7.814, 1.541, 23.373], [8.129, 1.129, 20.977], [3.978, 6.79, 22.887], [3.01, 2.995, 19.456], [9.193, 8.542, 24.846], [1.674, 9.555, 14.607], [9.954, 8.694, 16.529], [3.934, 5.044, 24.847], [6.376, 5.04, 24.897], [3.972, 3.297, 22.887], [7.484, 2.304, 17.417], [5.231, 6.791, 24.473], [4.453, 7.791, 17.989], [2.566, 5.042, 23.371], [9.358, 2.9, 20.788], [8.13, 7.717, 17.905], [6.856, 10.059, 19.924], [6.697, 3.291, 23.083], [10.484, 6.791, 24.468], [7.071, 0.697, 18.33], [7.294, 8.455, 16.23], [0.899, 0.0, 17.614], [1.033, 1.646, 15.147], [9.223, 3.29, 22.889], [0.418, 4.965, 18.198], [10.398, 10.441, 15.496], [7.814, 5.041, 23.372], [1.928, 1.497, 18.903], [9.226, 10.289, 22.889], [1.128, 5.041, 24.894], [0.584, 2.752, 17.869], [9.706, 9.995, 20.896], [1.127, 1.54, 24.9], [6.383, 8.542, 24.898], [6.7, 10.29, 23.08], [5.226, 3.291, 24.47], [2.265, 8.014, 18.202], [5.668, 7.374, 14.637], [6.702, 6.792, 23.086], [5.234, 10.289, 24.471], [1.45, 10.291, 23.084], [3.977, 10.288, 22.89], [0.581, 8.597, 20.177], [9.227, 6.792, 22.886], [10.449, 4.243, 19.98], [2.569, 8.542, 23.373], [2.563, 1.541, 23.373], [5.761, 4.544, 20.054], [8.96, 4.168, 17.056], [1.453, 6.793, 23.078], [2.162, 5.583, 18.815], [10.477, 3.29, 24.473], [2.72, 1.03, 21.143], [7.819, 8.541, 23.374], [1.134, 8.539, 24.896], [8.007, 4.757, 21.134], [6.275, 9.851, 14.469], [5.388, 1.472, 15.75], [2.625, 9.994, 13.512], [5.492, 2.901, 17.692], [4.842, 9.01, 16.358], [3.234, 1.845, 17.083], [8.339, 4.516, 15.652], [0.182, 2.998, 15.986], [3.521, 10.286, 20.717], [7.836, 3.358, 19.233], [4.482, 2.522, 16.588], [6.001, 8.626, 15.422], [2.527, 5.336, 21.254], [10.032, 6.811, 18.206], [0.512, 8.751, 18.136], [3.077, 8.836, 12.612], [7.742, 5.912, 15.592], [7.049, 3.632, 15.631], [9.404, 4.053, 14.677], [7.239, 4.742, 19.812], [8.99, 9.292, 18.901], [3.176, 7.819, 9.996], [7.534, 5.902, 18.873], [7.329, 6.273, 12.0], [2.957, 8.884, 21.193], [1.023, 4.632, 16.253], [3.887, 0.176, 14.093], [4.107, 6.875, 19.762]]}, "structure_after_r2SCAN": {"cell_angstrom": [10.5, 10.5, 30.0], "elements": "Si O Si O O O O O O Si O O Si O O O Si O O O Si O O O Si O O O O O Si O Si Si Si Si Si Si O O O O O Si Si O O O Si O O Si O Si Si O O Si O Si O O O O Si O O O O O Si O O Hf O O O O O O O O Hf Hf O Hf O O Hf O O O O O O O O O Hf Hf Hf Hf Hf Hf Hf O Hf O O O O O Hf Hf Hf Hf O O O Hf O O O Hf O O O Hf O O O O O Hf Hf O O O O Hf O Hf O O O O P O O O P Nb P O P P O O Nb O O O O P O O O O O O O O", "tags": "0010100110000100011111110000010100001110001101101101011001100100011011102112212211121121212121122212121112211112112122112222112222121221121212211111111111111111111111111111", "positions_angstrom": [[4.132, 8.754, 5.802], [2.688, 8.373, 5.1], [9.133, 10.09, 12.258], [7.721, 10.191, 6.163], [9.636, 10.216, 13.807], [3.812, 10.216, 6.41], [1.936, 1.716, 5.92], [3.987, 2.9, 10.06], [5.692, 4.892, 13.277], [5.612, 3.394, 6.514], [0.353, 2.418, 8.01], [10.269, 0.332, 6.516], [8.254, 7.881, 8.337], [9.428, 2.937, 10.157], [8.756, 3.938, 7.772], [3.432, 5.638, 8.22], [9.342, 2.672, 8.604], [1.718, 1.605, 10.316], [2.096, 6.563, 12.026], [4.024, 0.247, 10.545], [3.37, 7.48, 11.559], [6.581, 2.418, 10.436], [8.266, 3.275, 12.35], [1.299, 6.105, 9.634], [0.407, 1.832, 6.472], [3.043, 1.366, 8.19], [9.001, 9.326, 8.32], [4.945, 4.82, 6.09], [0.233, 7.231, 5.421], [8.323, 8.716, 12.091], [9.237, 6.753, 5.86], [10.02, 6.993, 11.411], [8.638, 3.799, 6.145], [2.546, 6.866, 8.845], [3.883, 5.871, 6.665], [1.753, 7.31, 5.947], [0.796, 6.038, 11.162], [7.248, 2.07, 11.841], [5.73, 4.822, 10.501], [9.83, 2.774, 5.644], [2.514, 5.866, 5.77], [5.71, 3.415, 8.118], [0.14, 2.135, 12.366], [0.974, 0.994, 11.548], [7.04, 8.724, 5.944], [6.108, 1.741, 12.981], [10.466, 10.235, 11.325], [8.46, 1.379, 8.126], [5.468, 3.393, 9.729], [8.114, 0.728, 11.785], [4.424, 7.41, 6.69], [8.445, 7.31, 11.328], [5.634, 8.903, 5.14], [5.621, 0.676, 14.041], [9.771, 3.32, 11.676], [9.16, 6.843, 7.483], [8.917, 5.226, 5.432], [3.304, 1.397, 9.8], [7.952, 7.374, 9.805], [3.354, 1.25, 6.621], [6.888, 8.104, 7.466], [0.23, 4.613, 11.696], [7.098, 3.296, 5.848], [4.581, 2.198, 6.11], [8.854, 0.055, 7.276], [2.081, 0.485, 12.637], [4.809, 6.858, 11.857], [1.863, 7.658, 7.567], [4.762, 3.696, 15.644], [5.381, 6.185, 16.887], [5.917, 5.674, 11.856], [8.114, 7.74, 5.197], [10.023, 1.458, 24.639], [6.012, 5.286, 15.147], [0.87, 1.262, 20.047], [7.214, 1.456, 24.689], [10.024, 4.96, 24.637], [6.986, 8.334, 18.431], [2.284, 3.207, 22.878], [4.779, 8.457, 24.64], [3.83, 10.225, 18.92], [9.588, 1.569, 16.114], [2.892, 7.047, 20.194], [11.318, 10.205, 24.266], [8.725, 8.85, 21.022], [4.451, 4.643, 19.556], [4.774, 1.463, 24.635], [5.772, 10.17, 20.364], [8.651, 1.458, 23.166], [8.919, 1.095, 20.838], [4.815, 6.706, 22.68], [3.59, 2.987, 19.165], [10.029, 8.459, 24.64], [1.979, 9.459, 14.572], [10.359, 8.652, 16.393], [4.771, 4.96, 24.641], [7.213, 4.956, 24.69], [4.808, 3.214, 22.68], [8.06, 2.283, 17.309], [6.068, 6.707, 24.266], [5.004, 7.817, 17.823], [3.402, 4.958, 23.164], [10.072, 2.862, 20.589], [8.764, 7.642, 17.44], [7.588, 9.829, 19.67], [7.534, 3.208, 22.876], [11.32, 6.707, 24.262], [7.816, 0.681, 18.24], [7.797, 8.66, 15.915], [1.423, -0.107, 17.435], [1.472, 1.564, 14.989], [10.06, 3.206, 22.682], [1.123, 4.902, 17.968], [10.748, 10.399, 15.367], [8.65, 4.958, 23.166], [2.546, 1.435, 18.657], [10.063, 10.206, 22.682], [1.964, 4.958, 24.687], [1.168, 2.683, 17.623], [10.408, 9.98, 20.684], [1.963, 1.456, 24.693], [7.22, 8.459, 24.692], [7.537, 10.206, 22.874], [6.063, 3.208, 24.264], [2.872, 7.98, 18.036], [6.212, 7.294, 14.514], [7.539, 6.709, 22.879], [6.071, 10.206, 24.264], [2.287, 10.208, 22.878], [4.813, 10.204, 22.683], [1.244, 8.517, 20.005], [10.063, 6.709, 22.68], [11.148, 4.205, 19.749], [3.406, 8.458, 23.166], [3.4, 1.458, 23.167], [6.465, 4.553, 19.84], [9.598, 4.142, 16.963], [2.29, 6.709, 22.872], [2.824, 5.578, 18.63], [11.314, 3.206, 24.266], [3.521, 0.971, 20.915], [8.655, 8.458, 23.167], [1.97, 8.456, 24.689], [8.734, 4.73, 20.944], [6.506, 9.795, 14.118], [5.833, 1.396, 15.512], [2.84, 9.95, 13.42], [6.038, 2.709, 17.528], [5.313, 8.971, 16.146], [3.755, 1.704, 16.879], [8.925, 4.682, 15.662], [0.688, 2.98, 15.758], [4.239, 10.21, 20.432], [8.492, 3.315, 19.075], [5.002, 2.402, 16.422], [6.46, 8.637, 15.177], [3.328, 5.221, 21.04], [10.725, 6.745, 17.9], [1.089, 8.636, 17.988], [3.324, 8.784, 12.572], [8.485, 6.133, 15.787], [7.561, 3.906, 15.619], [9.859, 4.21, 14.572], [7.952, 4.739, 19.628], [9.615, 9.197, 18.745], [3.244, 7.79, 9.976], [8.266, 5.876, 18.683], [7.441, 6.241, 11.999], [3.66, 8.836, 20.964], [1.656, 4.54, 16.0], [4.079, 0.205, 13.965], [4.766, 6.856, 19.585]]}, "notes_on_the_results": {"note": "This is one small cell. Its step scatters from cell to cell by 0.6 to 1.2 V, depending on the layer, so only the mean of many is a prediction. A state's shares are as the DFT code divides it among the atoms, and another division would give other shares. In 30 of the 114 cells in the mean, cutting 3 bonds or fewer would part the two films. The other 84 have a mean shift of −0.62 ± 0.10 V."}, "run_times": ["melt and quench of 2 cells with the learned potential PET-MAD, 64 runs (172 atoms): 2,128 to 6,033 s each on 4 vCPUs (AMD EPYC, Intel Xeon).", "r²SCAN relaxation, 127 runs (172 atoms): 105 to 955 s each on 16 vCPUs (AMD EPYC, Intel Xeon).", "HSE06 single point, 3 runs (172 atoms): 422 to 523 s each on 16 vCPUs (AMD EPYC, Intel Xeon)."]}